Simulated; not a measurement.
{"formula": "K2CuNbS4", "space_group": "Fddd", "property": "each d shell's own U and V, and the gap and moments with them", "method": {"name": "linear response for U and V in r²SCAN, starting from the crystal as relaxed in r²SCAN+rVV10", "program": "dft", "settings": {"element": "Nb"}, "run_in": "r²SCAN+U+V", "as_run": ["The DFT code calculated U and V by linear response in r²SCAN, without spin and with no atom moved, and repeated that until they were self-consistent."], "by_quantity": ["band gap: r²SCAN with its own U and V"], "in_general": "U, the repulsion within a d shell, and V, that with the ligands' p shells, come from their occupations' response to shifted levels, self-consistently in r²SCAN, on the ground state's structure and magnetic order. A U belongs to its functional and orbitals, here the 2+ ions'. Gaps missed measured ones by 0.4 eV on average in chlorides, bromides and chalcogenides, and 1 in oxides. MnF₂'s is over 3 eV too narrow. The DFT code calculates the states, their responses and each U and V. Our own scripts take means, gaps and orbitals' shares from its outputs, and the middle of any V that it gives only as a range.", "caveats": ["U and V are calculated, but the orbitals on which they act were chosen here partly for giving gaps nearer to some measured ones, perhaps including this crystal's."]}, "notes": ["The DFT code calculated U and V by linear response in r²SCAN, without spin and with no atom moved, and repeated that until they were self-consistent.", "The d shell is full on Cu, which gets no U, since a full shell barely responds."], "structure": {"origin_choice": 2, "cell": {"a": 5.525, "b": 12.969, "c": 22.868}, "sites": [["K", "16g", 0.125, 0.125, 0.446], ["Cu", "8a", 0.125, 0.125, 0.125], ["Nb", "8b", 0.125, 0.125, 0.625], ["S", "32h", 0.1196, 0.2732, 0.9313]], "relaxed_in": "r²SCAN+rVV10", "starting_structure": "a measured one from the Crystallography Open Database"}, "values": {"mean_U_by_linear_response_in_r²SCAN_in_eV": 3.06, "mean_V_to_the_ligands_by_linear_response_in_r²SCAN_in_eV": 0.47, "band_gap_by_r²SCAN+U+V_in_eV": 2.63, "band_gap_by_r²SCAN+U_with_its_own_U_and_no_V_in_eV": 2.48, "largest_moment_of_an_atom_by_r²SCAN+U+V_in_μB": 0}, "notes_on_the_results": {"notes": ["U: Nb 3.06 eV. V: Nb–S 0.47 eV at 2.29 Å.", "Raising the d levels of one Nb atom drives electrons out of its shell at 0.659 per eV with the potential held, and at 0.216 once the other electrons have responded. U is roughly the difference of those two rates' reciprocals.", "Occupations of the natural d orbitals, out of 1: Nb, 3.53 electrons, 0.39 × 3, 0.32, 0.27 of each spin.", "Band gap: U and V give 2.63 eV, the same U alone gives 2.48 eV, and plain r²SCAN gives 2.21 eV.", "Within 0.3 eV of the k-mesh's band edges, the valence band is 58% S p and 37% Cu d, and the conduction band 57% Nb d, 24% S p and 4% Cu d. Here d is counted on the 2+ ions' orbitals."]}, "run_times": {"this_calculation": ["r²SCAN+U+V self-consistent Hubbard parameters by DFPT with ground states and bands (16 atoms, 5 k-points, 5-point q-mesh): 5.9 min on 16 vCPUs (Intel Xeon)."]}}